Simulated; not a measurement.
{"formula": "Cs6PbI8", "space_group": "R-3", "property": "orbital make-up of the electronic states", "method": {"name": "r²SCAN+rVV10, with Löwdin's projections of the states", "program": "our DFT code", "known_error": "In our tests on 61 crystals, our DFT code and VASP agreed within 0.05 eV on a centre and 1 point on a share nine times in ten, but another choice of orbitals often changes a share by 10 to 60% of itself, and typically moves a centre by 0.1 eV, or by 0.3 for an early metal's d and 0.7 for a metal's p."}, "notes": ["Our DFT code projects the states on free atoms' orbitals, made orthogonal by Löwdin's method, and our own script averages over energy, so counts and shares are approximate.", "A shell's centre is the mean energy of the middle 80% of its filled states, over all its element's atoms, and its marks are the means around their 10% and 90% points. Its count includes its share of the bonds, so a formally empty shell has one too.", "Energies are from the valence-band top, and states are counted down to −17 eV. A shell may have gaps between its marks, so its centre is a mean and needn't be a level. Weight in a distant band can pull a mark far out, and the centre too.", "The shares of the highest filled and the lowest empty state are means over any states that are degenerate with them. Those within 0.3 eV can differ, since a flatter band nearby can outweigh that state.", "The rest of the states lies in shells that aren't named, such as most elements' outer s, or in no orbital, as between the atoms. Most metals' empty p shells aren't projected on, so their neighbours' counts and shares take in part of that weight.", "The empty d shell of Cs isn't projected on, so the other atoms' shares take in part of that weight.", "These states are calculated without spin–orbit coupling, which would split Cs 5p, I 5p and Pb 6p.", "The remaining notes are on the crystal's structure and ground state.", "Without spin–orbit coupling, the gap in r²SCAN+rVV10 of a halide of Tl or Pb is typically about 10% too narrow.", "With spin–orbit coupling a gap in r²SCAN+rVV10 is usually too narrow, so it needn't be nearer the real one than the gap without."], "structure": {"cell": {"a": 11.043, "c": 22.083}, "sites": [["Cs", "18f", 0.0164, 0.4059, 0.9201], ["Pb", "3a", 0, 0, 0], ["I", "6c", 0, 0, 0.3443], ["I", "18f", 0.0078, 0.2467, 0.0832]], "relaxed_in": "r²SCAN+rVV10", "starting_structure": "a calculated one from the Alexandria database"}, "values": {"filled_shells": {"Cs 5p": {"electrons_per_atom": 6.0, "centre_eV": -7.18, "lower_mark_eV": -7.4, "upper_mark_eV": -7.0}, "Pb 6s": {"electrons_per_atom": 2.0, "centre_eV": -6.5, "lower_mark_eV": -8.2, "upper_mark_eV": -1.4}, "Pb 6p": {"electrons_per_atom": 1.6, "centre_eV": null, "lower_mark_eV": null, "upper_mark_eV": -1.7}, "I 5p": {"electrons_per_atom": 5.6, "centre_eV": -0.68, "lower_mark_eV": -1.6, "upper_mark_eV": -0.1}}, "shares_within_0.3_eV_of_the_valence_band_top_percent": {"I 5p": 95, "Pb 6s": 2, "the rest": 2}, "shares_within_0.3_eV_of_the_conduction_band_bottom_percent": {"Pb 6p": 59, "I 5p": 17, "the rest": 23}, "shares_of_the_highest_filled_state_percent": {"I 5p": 88, "Pb 6s": 10, "the rest": 2}, "shares_of_the_lowest_empty_state_percent": {"Pb 6p": 54, "I 5p": 14, "the rest": 32}}, "ground_state": {"method": "r²SCAN+rVV10", "program": "our DFT code", "energy_above_hull_meV_per_atom": 35, "magnetic_order": "none"}, "notes_on_the_results": {"notes": ["Part of Pb 6p lies far down, among the s bands, which pull its lower mark down to −10.7 eV, and can pull its centre too, which comes out at −2.65 eV, so neither is given as a value.", "The highest energy at which Cs 5p holds most of the states is −7.00 eV, and the next band begins 0.15 eV above that."]}, "run_times": {"this_property": ["Our DFT code, r²SCAN+rVV10 single point with density of states (15 atoms, 3×3×3 k-mesh, 7×7×7 k-mesh for the density of states): 74 s on 16 vCPUs (Intel Xeon)."]}}